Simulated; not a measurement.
{"formula": "YInSe2", "space_group": "R-3m", "property": "dielectric response", "method": {"name": "r²SCAN perturbation theory for the field, and r²SCAN+rVV10 finite displacements for the vibrations, at 0 K", "program": "dft", "known_error": "In our tests against measurements, in r²SCAN, electronic permittivities of main-group and closed-shell compounds were typically 4% too high (65 crystals), and static ones from 20 to 40 were 16% off (20, mostly measured at room temperature)."}, "notes": ["In our tests on crystals that have gaps under 1.5 eV and no Pb or Bi, the electronic permittivity was up to 40% off.", "The indices and the reflectance, at normal incidence, hold well below the gap and above the vibrations, and the polarisability is by Clausius and Mossotti's relation. A single permittivity is a mean over directions, and the single index and the reflectance follow from the mean electronic permittivity. The principal indices are listed lowest first, and the birefringence is their spread.", "Tensors have x along a and y in the plane of a and b, and a Born tensor is that of the atom at its site's listed position, with a row for each direction of the field.", "The listed frequencies are harmonic, at Γ and transverse, with each degenerate set given once. Stability away from Γ wasn't calculated."], "caution": "The crystal's structure or ground state is in some doubt; see the notes after the results.", "values": {"static_permittivity": 29.8, "electronic_permittivity": 8.51, "ionic_permittivity": 21.3, "refractive_index": 2.92, "principal_refractive_indices": [2.838, 2.838, 3.068], "birefringence": 0.23, "reflectance_below_the_gap": 0.24, "electronic_polarisability_Å3_per_formula_unit": 19.1, "static_permittivity_tensor": [[24.7, 0, 0], [0, 24.7, 0], [0, 0, 39.9]], "electronic_permittivity_tensor": [[8.06, 0, 0], [0, 8.06, 0], [0, 0, 9.41]], "born_charges_e": [{"site": "Y", "mean": 3.67, "tensor": [[4.04, 0, 0], [0, 4.04, 0], [0, 0, 2.92]]}, {"site": "In", "mean": 2.51, "tensor": [[1.97, 0, 0], [0, 1.97, 0], [0, 0, 3.58]]}, {"site": "Se", "mean": -3.09, "tensor": [[-3.01, 0, 0], [0, -3.01, 0], [0, 0, -3.25]]}], "infrared_active_frequencies_cm-1": [47, 68, 150, 204], "permittivity_that_each_adds": [5.83, 9.56, 5.27, 0.6], "other_optical_frequencies_cm-1": [128, 160], "highest_polar_longitudinal_frequency_cm-1": 230}, "structure": {"cell": {"a": 4.107, "c": 23.024}, "sites": [["Y", "3a", 0, 0, 0], ["In", "3b", 0, 0, 0.5], ["Se", "6c", 0, 0, 0.2633]], "relaxed_in": "r²SCAN+rVV10", "starting_structure": "a calculated one, made by putting other elements into a structure from the Materials Project or the Crystallography Open Database and relaxing it with the learned potential PET-OMat"}, "ground_state": {"method": "r²SCAN+rVV10", "program": "dft", "energy_above_hull_meV_per_atom": 33, "magnetic_order": "none"}, "notes_on_the_results": {"notes": ["Of the 21.3 that the ions add to the mean permittivity, 9.56 comes from the vibration at 68 cm⁻¹ (kinetic energy 62% In and 37% Se), 5.83 from that at 47 cm⁻¹ (68% In, 19% Se and 13% Y) and 5.27 from that at 150 cm⁻¹ (63% Y and 37% Se). The polar vibrations' mean frequency, weighted by what each adds and taken over inverse squares, is 65 cm⁻¹.", "The lowest optical vibration's kinetic energy is 68% In, 19% Se and 13% Y, and the highest one's 75% Y and 19% Se.", "The structure's symmetry forbids piezoelectricity.", "The remaining notes are on the crystal's structure and ground state.", "At its size, the gap in r²SCAN+rVV10 is typically 20 to 40% too narrow, by our tests, and can be under half the real one."]}, "run_times": {"this_property": ["r²SCAN+rVV10 finite-difference Γ-point phonons with their ground state (4 atoms, 196 k-points): 14 s on 16 vCPUs (Intel Xeon).", "r²SCAN DFPT permittivity and Born charges with their ground state (4 atoms, 196 k-points, further k-points of its own for the field's response): 52 s on 4 vCPUs (AMD EPYC).", "Together these used 7.2 vCPU-minutes."]}}